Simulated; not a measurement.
{"formula": "UBr2Cl2", "space_group": "C2/m", "property": "refractive index and optical absorption", "method": {"name": "r²SCAN+rVV10 by independent particles, moved to HSE06's gap, without excitons, local fields, phonons or spin–orbit coupling", "program": "dft", "known_error": "We have no test on magnets, and in our tests on 54 other crystals with direct gaps over 1.2 eV, it missed the refractive index measured below the gap by 3% on average."}, "notes": ["Spin–orbit coupling, which is left out, splits a partly filled f shell, and may change the gap and this spectrum markedly.", "The onsets share the error of HSE06's gap. We have no test on such magnets, and in our tests on four magnetic dioxides of actinides HSE06 missed the measured gap by 0.3 eV on average.", "The remaining notes are on the crystal's structure and ground state.", "A partly filled 5f shell has several states in r²SCAN, and a calculation can end in one that is up to 0.1 eV per atom above the lowest, with another gap and another ranking of the magnetic orders.", "The ground state's moments on uranium are the spins alone, without the orbital moments that spin–orbit coupling brings. The real moments on uranium, and their order, may be quite different, or they may vanish.", "r²SCAN puts the filled 5f levels of uranium too high and the empty ones too low, so the real gap may be much wider than r²SCAN's, as it was by 1.5 to 2 eV in our tests of three dioxides.", "With spin–orbit coupling a gap in r²SCAN+rVV10 is usually too narrow, so it needn't be nearer the real one than the gap without.", "r²SCAN+rVV10 can choose the wrong magnetic order, or give one to a crystal that really has none."], "caution": "Some of these results are doubtful; see the notes after them.", "values": {"refractive_index_at_long_wavelengths": 1.9, "electronic_permittivity": 3.59, "refractive_index_at_589_nm": 1.95, "refractive_index_at_589_nm_by_polarisation": {"at 44° from c": 1.88, "along b": 1.92, "at 41° from a": 2.05}, "birefringence_at_long_wavelengths": 0.151, "birefringence_at_589_nm": 0.177, "abbe_number": 19, "onset_of_direct_absorption_at_1_per_μm_eV": 3.0, "onset_above_band_gap_eV": 0.04, "onset_of_direct_absorption_at_10_per_μm_eV": 4.71, "direct_absorption_at_589_nm_per_μm": 0, "efficiency_of_an_ideal_solar_cell_0.5_μm_thick_by_direct_absorption_percent": 4.2}, "structure": {"cell": {"a": 10.809, "b": 8.36, "c": 6.999, "beta": 93.23}, "sites": [["U", "4i", 0.2012, 0, 0.4342], ["Br", "4i", 0.0576, 0, 0.7558], ["Br", "4i", 0.3397, 0, 0.1336], ["Cl", "8j", 0.1387, 0.3077, 0.3504]], "relaxed_in": "r²SCAN+rVV10", "starting_structure": "a calculated one, made by putting other elements into a structure from the Materials Project or the Crystallography Open Database and relaxing it with the learned potential PET-OMat"}, "ground_state": {"method": "r²SCAN+rVV10", "program": "dft", "energy_above_hull_meV_per_atom": 6, "magnetic_order": "antiferromagnetic", "kind_of_order_is_decided_in_this_method": false}, "notes_on_the_results": {"notes": ["Every transition is moved up by 2.01 eV, which makes the least direct gap 2.96 eV, as in HSE06. That is also its band gap.", "The transition across r²SCAN+rVV10's least direct gap is forbidden or nearly so: its Kane energy 2|p|²/m is under 0.01 eV. No transition at that point up to 3.0 eV higher has a mean Kane energy of 1 eV.", "Some polarisation reaches 1 per μm at 2.97 eV, and at 3.26 eV all of them do, a spread of 0.29 eV. The first polarisation lies at 11° from a and the last nearly perpendicular to the ab plane, 86° apart.", "Up to 10 eV, the mean ε₂, smoothed by 0.1 eV, has 5 peaks, of which the lowest in energy and the most prominent are 0.61 at 3.3 eV, 1.8 at 4.9 eV, 3.4 at 5.7 eV and 3.2 at 7.9 eV.", "Sunlight (AM1.5G) offers 2.1 mA/cm² above the band gap of 2.96 eV, of which a film 500 nm thick on a mirror, with no reflection at its front, absorbs 1.7. With only the radiative loss of a perfect absorber with that gap, a film's efficiency would be 4.2%. That is as uncertain as the absorption near the edge.", "The shift exceeds the gap that it corrects, so the strength of the absorption near the edge is uncertain. Where that absorption is strong, the index is uncertain too, even at long wavelengths. In a magnet one shift for all transitions is crude, and those within an ion's own shell, which colour many such crystals, are missing. Local fields would lower the index and the absorption most for light polarised perpendicular to its layers. In our tests on four layered semiconductors, that index less the one within the layers was 0.2 to 0.6 too high, so a large birefringence may be half the real one, and a small one many times too small or of the wrong sign. With uranium, spin–orbit coupling could lower the edge by anything from almost nothing to about 1.2 eV, and no value from this spectrum is corrected for that. If p, d or f levels of uranium form a band edge, spin–orbit coupling mixes them, which can brighten a weak or forbidden transition, though not one that parity forbids, and can shrink the spread between polarisations. r²SCAN+rVV10 misplaces the f levels of uranium, so the transitions from or to them are unreliable.", "The remaining notes are on the crystal's structure and ground state.", "The magnetic order is undecided, since the lowest states are too close to rank with confidence.", "The gap depends on the order: in r²SCAN+rVV10 and on the same k-points, another state, with a net moment of 2.0 μB per formula unit, has a gap that is 0.07 eV narrower."]}, "run_times": {"this_property": ["HSE06 single point with band energies, 2 runs (20 atoms, 16 k-points, bands at 4 k-points, spin-polarised): 5.0 to 5.9 min each on 32 vCPUs.", "PBEsol+U single point, 2 runs (20 atoms, 9 k-points, spin-polarised): 33 to 86 s each on 4 vCPUs (Intel Xeon).", "PBEsol+U search for the lowest filling of the orbitals (20 atoms, 9 k-points, spin-polarised, light settings): 3.8 min on 4 vCPUs (Intel Xeon).", "r²SCAN+rVV10 single point with independent-particle optics, 2 runs (20 atoms, 72 k-points, spin-polarised): 2.0 min (1 k-point for the optics, 81 empty bands) and 21 min (158 empty bands, k·p interpolation between the k-points) on 16 vCPUs (AMD EPYC).", "Together these used 12 vCPU-hours."]}}